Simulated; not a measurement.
{"formula": "CaNiRh", "space_group": "Imma", "property": "Bader charges", "method": {"name": "r²SCAN, with Bader's analysis of the density", "program": "our DFT code", "known_error": "In our tests on over 100 crystals, our DFT code's and VASP's mean charges of an element differed by 0.01 e in the median, and by about 0.3 e at most, in perchlorates, where our DFT code's match a calculation with all the electrons."}, "notes": ["A Bader charge is not an oxidation state: in a salt it's usually smaller, and in an alloy it also counts how the atoms share the space.", "Our own script averages the atoms' charges, and gives any maximum of the density on a bond between two like atoms of a non-metal or metalloid to those atoms.", "Electrons between the atoms, as in an electride, count as an atom's unless the density has a maximum there."], "caution": "The crystal's structure or ground state is in some doubt; see the notes after the results.", "values": {"mean_charges_e": {"Ca": 1.3, "Ni": -0.38, "Rh": -0.92}, "mean_basin_volumes_Å3": {"Ca": 12.5, "Ni": 15.5, "Rh": 20.8}}, "structure": {"cell": {"a": 5.048, "b": 5.333, "c": 7.254}, "sites": [["Ca", "4e", 0, 0.25, 0.6239], ["Ni", "4c", 0.25, 0.25, 0.25], ["Rh", "4a", 0, 0, 0]], "relaxed_in": "r²SCAN", "starting_structure": "a calculated one, made by putting other elements into a structure from the Materials Project or the Crystallography Open Database and relaxing it with the learned potential PET-OMat"}, "ground_state": {"method": "r²SCAN", "program": "our DFT code", "energy_above_hull_meV_per_atom": 12, "magnetic_order": "antiferromagnetic", "kind_of_order_is_decided_in_this_method": false}, "notes_on_the_results": {"notes": ["The remaining notes are on the crystal's structure and ground state.", "The crystal lies 12 meV per atom above another structure of this formula, one from our own calculations in space group P4_122.", "The magnetic order is undecided, since the lowest states are too close to rank with confidence. Only some starts reach its moments, and DFT often gives such a metal moments that the real one lacks, so this one's may not be real."]}, "run_times": {"this_property": ["Our DFT code, r²SCAN single point with Bader charges (12 atoms, 500 k-points, spin-polarised): 50 s on 16 vCPUs (AMD EPYC)."]}}